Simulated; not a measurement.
{"formula": "(H3O)2ZrF6", "space_group": "C2/c", "property": "Seebeck coefficient against doping and temperature", "of": {"carriers": "electrons"}, "method": {"name": "Boltzmann equation at a constant relaxation time, on HSE06's bands with spin–orbit coupling, as our own script fitted them to its levels and r²SCAN's", "program": "The DFT code and BoltzTraP2 26.3.1", "known_error": "In our only tests with gaps over 1 eV in r²SCAN, on three oxides and TiCoSb, whose gaps reach 2.2 eV, it fell short of all 14 measured coefficients, typically by a third."}, "notes": ["BoltzTraP2 interpolated the bands from 75 k-points that symmetry leaves distinct, and misses further points near the edges by about 2 meV.", "Each mass is that of one parabolic band with as many electrons and the same conductivity or Seebeck coefficient.", "While one sign of carrier conducts, the coefficient depends on how the relaxation time changes with energy, and not on its length. The second set of values has scattering in proportion to the density of states, which in doped crystals missed measurements by more, nearly always falling short, and sometimes had the wrong sign.", "Doping only moves the Fermi level in the static crystal's bands, which is crude at 10²¹ per cm³. Phonon drag and polarons are left out, and whether the crystal can be so doped or so heated isn't calculated.", "The remaining notes are on the crystal's structure and ground state.", "The gap in r²SCAN+rVV10 is typically 20 to 30% too narrow, by our tests."], "caution": "Some of these results are doubtful; see the notes after them.", "values": {"net_doping_per_cm3": [1e+18, 1e+19, 1e+20, 1e+21], "seebeck_coefficient_microvolt_per_K": {"300 K": [-833, -635, -436, -231], "600 K": [-852, -654, -455, -253], "900 K": [-854, -655, -457, -254]}, "seebeck_coefficient_with_scattering_by_density_of_states_microvolt_per_K": {"300 K": [-866, -668, -469, -265], "600 K": [-878, -679, -480, -278], "900 K": [-870, -673, -474, -271]}, "seebeck_coefficient_by_axis_microvolt_per_K": {"best conducting": {"300 K": [-833, -634, -436, -231], "600 K": [-852, -654, -455, -253], "900 K": [-853, -655, -456, -254]}, "second": {"300 K": [-834, -635, -436, -237], "600 K": [-876, -678, -480, -280], "900 K": [-878, -679, -480, -278]}, "third": {"300 K": [-841, -643, -444, -240], "600 K": [-850, -652, -453, -250], "900 K": [-850, -652, -454, -250]}}, "conductivity_over_relaxation_time_1e18_per_ohm_m_s": {"300 K": [0.00069, 0.0069, 0.069, 0.68], "600 K": [0.00061, 0.0061, 0.061, 0.6], "900 K": [0.00054, 0.0054, 0.054, 0.52]}, "conductivity_over_relaxation_time_by_axis_1e18_per_ohm_m_s": {"best conducting": {"300 K": [0.002, 0.02, 0.2, 2.0], "600 K": [0.0018, 0.018, 0.18, 1.8], "900 K": [0.0016, 0.016, 0.16, 1.5]}, "second": {"300 K": [2.8e-05, 0.00028, 0.0028, 0.027], "600 K": [2.8e-05, 0.00028, 0.0028, 0.028], "900 K": [2.7e-05, 0.00027, 0.0027, 0.027]}, "third": {"300 K": [1.8e-05, 0.00018, 0.0018, 0.018], "600 K": [1.6e-05, 0.00016, 0.0016, 0.016], "900 K": [1.4e-05, 0.00014, 0.0014, 0.014]}}, "fermi_level_above_the_conduction_band_bottom_eV": {"300 K": [-0.21, -0.15, -0.09, -0.03], "600 K": [-0.45, -0.33, -0.21, -0.08], "900 K": [-0.69, -0.51, -0.33, -0.14]}, "conductivity_mass_in_electron_masses": {"300 K": [41, 41, 41, 41], "600 K": [46, 46, 46, 47], "900 K": [53, 53, 53, 54]}, "seebeck_mass_in_electron_masses": {"300 K": [14, 14, 14, 13], "600 K": [8.1, 8.1, 8.0, 7.5], "900 K": [5.4, 5.4, 5.4, 5.0]}, "highest_power_factor_over_relaxation_time_1e10_W_per_m_K2_s": {"300 K": 3.6, "600 K": 3.9, "900 K": 3.4}, "doping_at_that_power_factor_per_cm3": {"300 K": 1e+21, "600 K": 1e+21, "900 K": 1e+21}, "seebeck_coefficient_at_that_power_factor_microvolt_per_K": {"300 K": -231, "600 K": -253, "900 K": -254}, "gap_of_these_bands_eV": 8.68}, "structure": {"cell": {"a": 6.892, "b": 12.484, "c": 6.662, "beta": 109.51}, "sites": [["Zr", "4e", 0, 0.0498, 0.25], ["O", "8f", 0.0688, 0.3227, 0.0011], ["H", "8f", 0.0846, 0.3184, 0.573], ["H", "8f", 0.1164, 0.2693, 0.1207], ["H", "8f", 0.1147, 0.3979, 0.0547], ["F", "8f", 0.0078, 0.0916, 0.5563], ["F", "8f", 0.1883, 0.1906, 0.3042], ["F", "8f", 0.2018, 0.5009, 0.1401]], "relaxed_in": "r²SCAN+rVV10", "starting_structure": "a calculated one from the Materials Project"}, "ground_state": {"method": "r²SCAN+rVV10", "program": "dft", "energy_above_hull_meV_per_atom": 0, "magnetic_order": "none"}, "notes_on_the_results": {"notes": ["The electrons are so heavy that they may hop rather than move in bands, which the calculation assumes.", "The bands are r²SCAN's, corrected by a fit to HSE06's own levels at 39 k-points. Near the edges the fit misses a point that is left out of it by about 4 meV, on average.", "The bands have a gap of 8.68 eV, against a gap of 7.12 eV in r²SCAN with spin–orbit coupling.", "Within 0.3 eV of their bottom, the conduction bands have minima at the zone-boundary point k = (0, 1, 0) (one valley). Here k is in the reciprocal axes of the conventional cell. Valleys with a barrier of under 15 meV between them count as one.", "The values without an axis are for grains of all orientations side by side. In so low a symmetry the axes are the conductivity's principal ones, which are found anew at each doping and temperature. It can conduct under 5% as well along the second and along the third as it does at best, so the coefficient there is of little use.", "The highest power factor is sought among the dopings of 10¹⁷ to 10²¹ per cm³ that give the coefficient the carriers' own sign, and leave the Fermi level within 0.5 eV of the gap. At 300, 600 and 900 K it is still rising at one of those limits."]}, "run_times": {"this_property": ["r²SCAN single point (30 atoms, 36 k-points): 7 s on 4 vCPUs (AMD EPYC).", "r²SCAN single point (30 atoms, 135 k-points): 8 s on 16 vCPUs (AMD EPYC).", "r²SCAN single point with band energies, 2 runs (30 atoms, 36 k-points): 6 s (bands at 66 k-points) and 9 s (bands at 60 k-points) on 16 vCPUs (AMD EPYC).", "r²SCAN+SOC single point with band energies, 4 runs (30 atoms, 36 k-points): from 11 s (bands at 4 k-points) to 40 s (bands at 65 k-points) on 16 vCPUs (AMD EPYC), summing to 90 s.", "Gaussian-process model of a hybrid's correction to the bands, 3 runs: 2 s each on 4 vCPUs, summing to 6 s.", "HSE06+SOC single point with band energies, 3 runs (30 atoms, 20 k-points, light settings): from 96 s (bands at 9 k-points) to 1.9 min (bands at 12 k-points) on 16 vCPUs (AMD EPYC), summing to 5.3 min.", "BoltzTraP2, band interpolation and Boltzmann transport (30 atoms, 25 bands, 75 irreducible k-points): 7 s on 4 vCPUs (Intel Xeon).", "BoltzTraP2, band interpolation and search for valleys (30 atoms, 25 bands, 75 irreducible k-points): 2 s on 4 vCPUs (Intel Xeon).", "Together these used 1.9 vCPU-hours."]}}